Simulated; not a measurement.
{"formula": "TiMoSn4", "space_group": "I4/mcm", "property": "electric field gradients and quadrupole couplings", "method": {"name": "r²SCAN", "program": "dft", "known_error": "In our tests on 74 crystals, 83 quadrupole couplings of various elements lay typically 10% from the measured ones, and within 25% four times in five, though small ones can be far off."}, "notes": ["The gradients are for atoms at rest. Vzz is the tensor's principal value of largest size. A coupling is the size of eQVzz/h, for the isotope's tabulated quadrupole moment Q (Stone, IAEA, INDC(NDS)-0833, 2021).", "Spin–orbit coupling is left out, which can move the gradients at and beside Sn. In our tests it moved some heavy elements' by next to nothing, and Bi's in Bi₂Se₃ by over half.", "The remaining notes are on the crystal's structure and ground state.", "r²SCAN puts grey tin, the reference for Sn, about 0.1 eV per atom too far below white tin, the metal (against the real difference in Mehl et al., arXiv:2010.07168). So a metal's formation energy can be about 0.1 eV too high for each Sn atom, as our fit to measured intermetallics also finds, with a wide scatter. That changes its energy above the hull only where elemental Sn is a competing phase."], "caution": "Some of these results are doubtful; see the notes after them.", "structure": {"cell": {"a": 6.825, "c": 11.161}, "sites": [["Ti", "4c", 0, 0, 0], ["Mo", "4a", 0, 0, 0.25], ["Sn", "16l", 0.1547, 0.6547, 0.1349]], "relaxed_in": "r²SCAN", "starting_structure": "a calculated one from the Alexandria database"}, "values": {"sites": {"Ti": {"Vzz_1e21_V_per_m2": -7.9, "asymmetry": 0.0, "Vzz_axis": "along c (towards a neighbouring Mo)", "isotope": "49Ti", "quadrupole_coupling_size_MHz": 47.2, "highest_NQR_line_MHz": 10.1}, "Mo": {"Vzz_1e21_V_per_m2": -2.39, "asymmetry": 0.0, "isotope": "95Mo", "quadrupole_coupling_size_MHz": 1.27, "highest_NQR_line_MHz": 0.381}, "Sn": {"Vzz_1e21_V_per_m2": -17.8, "asymmetry": 0.32}}}, "ground_state": {"method": "r²SCAN", "program": "dft", "energy_above_hull_meV_per_atom": 27, "magnetic_order": "none"}, "notes_on_the_results": {"notes": ["At Mo and Sn, a coarser mesh of k-points may change the gradient by up to a quarter, or by 0.04 × 10²¹ V/m² where it is small."]}, "run_times": {"this_property": ["r²SCAN single point with electric field gradients (12 atoms, 800 k-points): 15 s on 16 vCPUs (AMD EPYC).", "r²SCAN single point with electric field gradients (12 atoms, 400 k-points): 23 s on 4 vCPUs (AMD EPYC).", "Together these used 5.5 vCPU-minutes."]}}